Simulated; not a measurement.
{"material": "amorphous Ni₅₅Co₃₄Ta₁₁", "nominal_atomic_percent": {"Co": 34.0, "Ni": 55.0, "Ta": 11.0}, "how_its_cells_were_made": "The learned potential PET-OMat-S 1.0 cooled 4 melts of about 99 atoms (starting temperature 1800 to 2100 K) at 16 to 45 K/ps, with its pressure corrected to DFT's, to 45% of their starting temperature, and then to 300 K in a few ps. VASP, in r²SCAN at one k-point, with collinear spin from a ferromagnetic start, then relaxed each glass's atoms and volume at 0 K. So fast a quench leaves more disorder than a real glass has, and the composition may really crystallise or unmix.", "cell": "Number 3 of 3. One cell's values scatter about the glass's.", "atoms_in_the_cell": {"Co": 33, "Ni": 54, "Ta": 11}, "structure": {"method": "A learned potential's quench, relaxed in r²SCAN by VASP.", "cubic_cell_side_angstrom": 10.413, "positions_angstrom": {"Co": [[10.0, 5.01, 2.73], [3.99, 5.64, 0.3], [9.83, 9.6, 1.4], [9.53, 2.72, 3.04], [1.41, 3.46, 2.75], [2.64, 1.0, 1.24], [5.63, 5.76, 8.63], [0.95, 6.35, 8.25], [1.8, 5.67, 3.81], [3.63, 4.77, 2.66], [5.47, 3.43, 3.05], [3.3, 5.93, 8.29], [8.15, 4.57, 7.81], [7.2, 2.09, 2.15], [8.14, 0.11, 5.79], [9.14, 2.28, 9.18], [6.13, 4.91, 4.94], [2.2, 6.72, 5.99], [4.03, 6.48, 4.35], [2.22, 8.02, 3.77], [9.8, 5.78, 6.44], [0.52, 3.09, 0.59], [7.24, 2.12, 4.5], [9.95, 3.28, 7.01], [0.76, 0.67, 10.19], [8.29, 4.03, 5.48], [1.16, 2.5, 8.75], [7.14, 6.39, 6.79], [10.15, 4.47, 8.94], [1.6, 4.51, 6.92], [2.02, 4.56, 9.54], [7.62, 4.25, 3.13], [5.31, 10.14, 9.91]], "Ni": [[5.96, 3.87, 7.1], [6.83, 3.51, 9.32], [7.74, 2.2, 7.05], [4.64, 7.42, 6.82], [6.86, 9.66, 4.12], [4.1, 5.08, 6.26], [8.46, 7.93, 0.33], [1.69, 5.36, 1.37], [2.64, 10.34, 3.45], [8.57, 8.18, 5.43], [2.1, 7.18, 10.31], [1.35, 1.71, 4.25], [0.33, 8.32, 6.77], [8.38, 6.11, 4.29], [2.87, 9.6, 9.96], [3.43, 2.26, 3.1], [4.95, 2.82, 5.2], [3.27, 1.46, 9.42], [6.32, 7.27, 4.74], [5.3, 0.88, 3.37], [5.77, 5.85, 2.79], [8.03, 6.21, 1.85], [9.58, 1.8, 5.22], [8.71, 0.46, 3.26], [1.84, 0.12, 7.97], [4.35, 7.83, 9.43], [0.11, 7.11, 4.6], [9.14, 1.41, 0.98], [10.08, 6.06, 0.17], [7.02, 0.14, 8.05], [6.45, 8.9, 6.44], [0.28, 4.01, 4.85], [3.58, 7.3, 1.95], [5.8, 0.78, 5.97], [1.4, 1.96, 6.43], [0.59, 0.95, 2.26], [2.48, 8.18, 7.97], [5.47, 1.76, 8.41], [8.66, 8.93, 7.57], [4.3, 9.7, 1.63], [3.45, 1.02, 5.43], [2.71, 3.7, 4.87], [8.54, 8.33, 3.03], [6.01, 4.43, 0.93], [7.13, 1.36, 10.15], [9.08, 6.83, 8.44], [2.98, 3.34, 0.87], [7.65, 5.77, 9.89], [5.96, 7.05, 0.61], [8.76, 10.14, 9.67], [1.8, 9.14, 1.57], [5.82, 8.16, 2.64], [2.3, 9.34, 5.86], [4.44, 3.74, 9.4]], "Ta": [[9.93, 0.61, 7.49], [7.08, 9.89, 1.43], [4.32, 9.94, 7.61], [6.73, 8.18, 8.9], [5.03, 1.91, 0.86], [4.5, 9.09, 4.63], [0.27, 7.37, 2.1], [0.2, 9.69, 4.37], [8.54, 3.89, 0.76], [3.52, 2.82, 7.3], [0.32, 8.64, 9.45]]}}, "density": {"method": "The volume that VASP's r²SCAN gave after the learned potential's quench.", "known_error": "Against 31 measured amorphous metals it was 3% high on average, and its root-mean-square error in a change was 9%.", "g_per_cm3": 10.4}}